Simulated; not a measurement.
{"formula": "Ba2Ti3O8", "space_group": "C2/m", "property": "Bader charges", "method": {"name": "r²SCAN, with Bader's analysis of the density", "program": "our DFT code", "known_error": "In our tests on over 100 crystals, our DFT code's and VASP's mean charges of an element differed by 0.01 e in the median, and by about 0.3 e at most, in perchlorates, where our DFT code's match a calculation with all the electrons."}, "notes": ["Sites are numbered by element in the order of the structure's list, and are given only where an element's atoms differ by 0.05 e or more.", "A Bader charge is not an oxidation state: in a salt it's usually smaller, and in an alloy it also counts how the atoms share the space.", "Our own script averages the atoms' charges, and gives any maximum of the density on a bond between two like atoms of a non-metal or metalloid to those atoms.", "The remaining notes are on the crystal's structure and ground state.", "In a wide-gap oxide of Ti, V, Nb, Ta, Mo or W, the gap in r²SCAN is typically 0 to 15% below the measured edge of absorption, by our tests."], "structure": {"cell": {"a": 12.451, "b": 6.184, "c": 5.179, "beta": 109.71}, "sites": [["Ba", "4i", 0.2776, 0, 0.8266], ["Ti", "2a", 0, 0, 0], ["Ti", "4h", 0, 0.264, 0.5], ["O", "4i", 0.09, 0, 0.3957], ["O", "4i", 0.4026, 0, 0.5192], ["O", "8j", 0.0881, 0.2157, 0.8802]], "relaxed_in": "r²SCAN", "starting_structure": "a calculated one from the Alexandria database"}, "values": {"mean_charges_e": {"Ba": 1.62, "Ti": 2.32, "O": -1.27}, "charges_of_unlike_sites_e": {"O1": -1.32, "O2": -1.24, "O3": -1.27}, "mean_basin_volumes_Å3": {"Ba": 25.0, "Ti": 7.0, "O": 14.6}}, "ground_state": {"method": "r²SCAN", "program": "our DFT code", "energy_above_hull_meV_per_atom": 77, "magnetic_order": "none"}, "run_times": {"this_property": ["Our DFT code, r²SCAN single point with Bader charges (13 atoms, 192 k-points): 20 s on 4 vCPUs (AMD EPYC)."]}}